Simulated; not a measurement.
{"formula": "Ni5O8", "space_group": "C2/m", "property": "effective masses", "method": {"name": "r²SCAN+U without spin–orbit coupling or phonons, as the bare bands' conductivity masses, averaged over each edge's carriers at 300 K", "program": "The DFT code and BoltzTraP2 26.3.1"}, "notes": ["A carrier's mass is the harmonic mean over directions.", "The distance to the next band is the least at one k-point, among the states within 0.1 eV of the edge.", "The moments are held in their order, which a real crystal may have lost at 300 K. Another order, even of nearly the same energy, can halve or double a heavy mass.", "These masses can depend strongly on the U, and with the same U two codes differed by a quarter in one of our tests. Real carriers in such a crystal may hop as small polarons, which are left out.", "Coordinates of k are in the reciprocal axes of the conventional cell.", "The remaining notes are on the crystal's structure and ground state.", "In our tests on oxides of divalent Mn or Ni, the gap in r²SCAN with a U was mostly too narrow, by up to 1.8 eV.", "r²SCAN+U can choose the wrong magnetic order, or give one to a crystal that really has none."], "caution": "Some of these results are doubtful; see the notes after them.", "structure": {"cell": {"a": 9.287, "b": 5.593, "c": 4.774, "beta": 97.24}, "sites": [["Ni", "2a", 0, 0, 0], ["Ni", "4h", 0, 0.252, 0.5], ["Ni", "4i", 0.2908, 0, 0.9367], ["O", "4i", 0.1034, 0, 0.354], ["O", "4i", 0.3897, 0, 0.6069], ["O", "8j", 0.1165, 0.2285, 0.8511]], "relaxed_in": "r²SCAN+U (U = 2.4 eV on Ni)", "starting_structure": "a guess, made by putting other elements into another crystal's structure, and relaxing or resizing it with learned potentials"}, "values": {"electron_mass_mₑ": 1.8, "electron_masses_by_direction_mₑ": {"at 23° from the normal to the ab plane": 0.97, "along b": 2.5, "at 23° from a": 3.7}, "electron_density_of_states_mass_mₑ": 3.8, "effective_density_of_conduction_states_at_300_K_per_cm3": 1.9e+20, "conduction_bottom_at": "near k = (0.68, 0, −0.43)", "distance_to_the_next_conduction_band_of_its_spin_eV": 0.29, "hole_mass_mₑ": 4.6, "hole_masses_by_direction_mₑ": {"at 15° from the normal to the bc plane": 2.8, "along b": 5.1, "at 15° from c": 11}, "hole_density_of_states_mass_mₑ": 6.2, "effective_density_of_valence_states_at_300_K_per_cm3": 3.8e+20, "valence_top_at": "zone-boundary point k = (0, 0, 0.5)", "distance_to_the_next_valence_band_of_its_spin_eV": 0.03}, "ground_state": {"method": "r²SCAN+U", "program": "dft", "energy_above_hull_meV_per_atom": 83, "magnetic_order": "antiferromagnetic"}, "notes_on_the_results": {"notes": ["HSE06 puts the valence top at Γ, so the holes' masses may differ from these.", "The gap of these bands, 1.15 eV, is well under HSE06's, 2.13, but HSE06 can overstate the gaps of such compounds, so either may be the nearer."], "on_the_method": {"known_error": "We have no test on magnets or on bands as narrow as its holes', whose masses depend strongly on the functional and the U, and whose real carriers often hop as small polarons."}}, "run_times": {"this_property": ["r²SCAN+U single point with band energies, 6 runs (13 atoms, 320 k-points, spin-polarised): from 45 s (bands at 121 k-points) to 86 s (bands at 283 k-points) on 16 vCPUs (AMD EPYC), summing to 6.0 min.", "BoltzTraP2, band interpolation and Boltzmann transport (13 atoms, 12 bands, 625 irreducible k-points): 15 s on 4 vCPUs (Intel Xeon).", "Together these used 98 vCPU-minutes."]}}